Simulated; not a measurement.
{"title": "an adsorbed NbF₄ taking F from the terrace, and leaving as NbF₅, on Nb(110) with 9 F on the cell's terrace", "sort": "a metal adatom's uptake of a ligand, and its desorption", "process": "chemical etching, by neutral molecules or atoms in a vacuum, with no ions, light or solvent", "equation": "*NbF₄ + *F → NbF₅(g)", "notation": "A star marks an atom or group that is bound to the metal, and (g) one molecule in the gas. The adatom is written with every ligand that touches it, whether or not that also touches the terrace.", "surface": "Nb(110), with one Nb adatom as *NbF₄, and 9 further F on the terrace in each cell (7.3 per nm²). A learned potential relaxed 240 arrangements, and DFT 3 of the lowest that have just those ligands on the adatom, a further F near it and a whole terrace. The lowest that kept those ligands and the terrace in DFT is used, and another form may be lower.", "series": [{"series": "A metal's adatom takes a ligand from the terrace and desorbs (the element that it takes: F; the atoms of that element that it already has: 4; its other ligands, which are O atoms: 0; the atoms of that element on the cell's terrace: 9)", "what_changes": "the metal and its face", "here": "Nb on Nb(110)"}, {"series": "A metal's adatom takes a ligand from the terrace and desorbs (the metal and its face: Nb on Nb(110); the element that it takes: F; its other ligands, which are O atoms: 0; the atoms of that element on the cell's terrace: 9)", "what_changes": "the atoms of that element that it already has", "here": 4}, {"series": "A metal's adatom takes a ligand from the terrace and desorbs (the metal and its face: Nb on Nb(110); the element that it takes: F; the atoms of that element that it already has: 4; its other ligands, which are O atoms: 0)", "what_changes": "the atoms of that element on the cell's terrace", "here": 9}], "method": {"slab": "The slab was cut from the bulk crystal, with 4 atomic layers. The lowest 2 are held at the bulk's places. For this record DFT relaxed all but the 32 held atoms of the slab's 78 (Nb₆₅F₁₃), in a periodic cell of 11.41 by 11.41 Å at 109° (1.23 nm²) that is 22.5 Å high.", "dft": "Plane-wave PAW DFT, with a cutoff of 570 eV (around which the plane waves fade out), a 3×3 mesh of k-points centred on Γ, Gaussian smearing of 0.2 eV and a dipole correction. Each gas is one molecule in a box, at the same cutoff. Structures were converged on r²SCAN+rVV10's own forces, to 0.03 eV/Å unless a doubt says otherwise, by our optimiser, in which a learned potential only chooses the next point. Each energy is then a single point with a search for lower electronic states, magnetic ones included. The values in rev-vdW-DF2 and RPBE are such single points on r²SCAN+rVV10's structures, and not those methods' own minima or saddles. RPBE has no dispersion term, so can put a state that dispersion binds, as it does a large adsorbed molecule, far too high.", "search": "Paths were searched with the potential PET-MAD (PET-MAD-S 1.6, learned from r²SCAN without spin), with D3(BJ) added. From 4 choices of reacting atoms it relaxed 387 poses with the bonds half made, tried to climb from 23 of them to saddles, and drove the bonds from 40 other starts, and found 54 paths, repeats included. The choices were of these sorts: with F pulled along the terrace; with F pulled off the terrace. 8 of the lowest paths were then tried in DFT. The record gives the lowest, preferring those without side reactions. Each saddle has a negative curvature in DFT, and was followed down on both sides. A lower path, or another reaction altogether, may exist. Beside those counts, a second search from 55 new starts, with another learned potential, offered DFT two further paths. A further search with the first potential set a terrace's F down all around the group, and pulled it in from 8 places where it came to rest. DFT found no sound and clearly lower path from those. The path leaves out a move of over 1 Å on the terrace. So a learned potential tried 268 hops, turns and uptakes, in search of a whole route, with any minima that the terrace's symmetry or an exchange of like atoms relates taken as one. DFT sized 1 route, by a few steps of relaxation at new minima, and across the proposed modes of new saddles.", "zero_point_terms": "They are harmonic, from the vibrations of 10 atoms at and around the reacting bonds, with all the others held.", "warnings": "The optimiser's points go through the program's interface for dynamics, which can warn of a trajectory's energy whenever the search jumps to an unrelated structure. A real change of electronic state at a given structure shows against its single point, and is then listed as a doubt."}, "known_errors": ["This sort of step hasn't been checked against measurements. In a related check of 14 measured bonds of H, O, Cl and I atoms to metals, r²SCAN+rVV10 overbound by a mean 12% (28% in the four with a halogen), where RPBE erred by 5%.", "In 25 such steps whose site and path were searched again, from other seeds and harder, the barrier moved by a mean 0.09 eV (16%). It fell by 0.1 to 0.2 eV in four, and rose by 0.1 to 0.5 eV in six. ", "Energies are electronic ones, extrapolated to no smearing, with no zero-point, thermal or entropy terms and no spin–orbit coupling. They hold for this slab and coverage, and the slab's size wasn't varied for this case.", "The adatom stands for one that a step edge, an ion or earlier etching has supplied, and the cost of making it isn't included. Real metals often etch through a thicker reacted layer, or as dimers and trimers, which weren't calculated."], "reacting_bonds": {"mechanism_searched": "The adatom binds one more F, which may also stay bound to the terrace. The path ends at the adsorbed NbF₅, if that has a minimum, and the desorption is then given only as an energy.", "bonds_to_form": ["Nb65–F70"], "bonds_free_to_break_or_stay": ["Nb61–F70", "Nb60–F70", "Nb57–F70"]}, "outcome": "One saddle was found on the path. The step's largest rise is from the surface before the step to the products apart. The barrier counts from before a move of 1.2 Å to the path's start, whose own saddle wasn't located. At the path's end the new ligand is on 2 terrace atoms.", "values": [{"quantity": "barrier", "definition": "The energy of the saddle less that of the surface before the step. The path itself starts 0.06 eV above the latter, and no saddle between those two was converged.", "eV": {"r²SCAN+rVV10": 0.77, "rev-vdW-DF2": 0.76, "RPBE": 0.93}, "agreement": "The slab's 2 methods with dispersion span 0.01 eV, or 1% of r²SCAN+rVV10's value.", "zero_point_term_to_add_eV": {"r²SCAN+rVV10": -0.03}}, {"quantity": "reverse barrier", "definition": "The energy of the saddle less that of the path's end.", "eV": {"r²SCAN+rVV10": 0.14, "rev-vdW-DF2": 0.08, "RPBE": -0.03}, "agreement": "The slab's 2 methods with dispersion span 0.06 eV, or 43% of r²SCAN+rVV10's value.", "zero_point_term_to_add_eV": {"r²SCAN+rVV10": -0.01}}, {"quantity": "largest rise", "definition": "Each method's own largest rise from one state to a later one, between the reactants and the products, among the states that it calculated. In r²SCAN+rVV10 it's from the surface before the step to the products apart.", "eV": {"r²SCAN+rVV10": 3.8, "rev-vdW-DF2": 3.08, "RPBE": 1.67}, "agreement": "The slab's 2 methods with dispersion span 0.72 eV, or 19% of r²SCAN+rVV10's value.", "zero_point_term_to_add_eV": {"r²SCAN+rVV10": -0.01}}, {"quantity": "reaction energy", "definition": "The energy of the products apart less that of the surface before the step. It's negative where the step releases energy. The surface after is the lowest of 3 relaxed forms.", "eV": {"r²SCAN+rVV10": 3.8, "rev-vdW-DF2": 3.08, "RPBE": 1.67}, "agreement": "The slab's 2 methods with dispersion agree on the sign, and span 0.72 eV, or 19% of r²SCAN+rVV10's value. RPBE, without dispersion, has the same sign as r²SCAN+rVV10.", "zero_point_term_to_add_eV": {"r²SCAN+rVV10": -0.01}}, {"quantity": "reaction energy before anything leaves", "definition": "The energy of the path's end less that of the surface before the step. The path's end may not be the adsorbed product's lowest form.", "eV": {"r²SCAN+rVV10": 0.63, "rev-vdW-DF2": 0.68, "RPBE": 0.96}, "agreement": "The slab's 2 methods with dispersion agree on the sign, and span 0.05 eV, or 8% of r²SCAN+rVV10's value. RPBE, without dispersion, has the same sign as r²SCAN+rVV10.", "zero_point_term_to_add_eV": {"r²SCAN+rVV10": -0.01}}, {"quantity": "desorption energy of what leaves", "definition": "The energy of the products apart less that of the path's end. It includes the surface's relaxation afterwards, and no barrier to it was searched for. The path's end may not be the adsorbed product's lowest form.", "eV": {"r²SCAN+rVV10": 3.17, "rev-vdW-DF2": 2.41, "RPBE": 0.72}, "agreement": "The slab's 2 methods with dispersion agree on the sign, and span 0.76 eV, or 24% of r²SCAN+rVV10's value. RPBE, without dispersion, has the same sign as r²SCAN+rVV10.", "zero_point_term_to_add_eV": {"r²SCAN+rVV10": 0.01}}, {"quantity": "reaction energy to the lowest adsorbed product found", "definition": "The energy of the lowest adsorbed product of a separate search, to which no path was calculated, less that of the surface before the step. In it the adatom is on 4 terrace atoms, and has F at 1.88 Å (clear of the terrace), F at 2.02 Å (on 1 terrace atom), F at 2.04 Å (on 1 terrace atom), F at 2.04 Å (on 1 terrace atom) and F at 2.24 Å (on 2 terrace atoms).", "eV": {"r²SCAN+rVV10": 0.55, "rev-vdW-DF2": 0.55, "RPBE": 0.66}, "agreement": "The slab's 2 methods with dispersion agree on the sign, and span 0.00 eV, or 0% of r²SCAN+rVV10's value. RPBE, without dispersion, has the same sign as r²SCAN+rVV10."}, {"quantity": "desorption energy from the lowest adsorbed product found", "definition": "The energy of the products apart less that of this adsorbed product. No barrier to it was searched for.", "eV": {"r²SCAN+rVV10": 3.25, "rev-vdW-DF2": 2.53, "RPBE": 1.02}, "agreement": "The slab's 2 methods with dispersion agree on the sign, and span 0.72 eV, or 22% of r²SCAN+rVV10's value. RPBE, without dispersion, has the same sign as r²SCAN+rVV10."}], "rate_constants": {"about": "log₁₀ of rates in s⁻¹ over one saddle at one site, by harmonic transition-state theory. Each takes its method's energies, and r²SCAN+rVV10's quantum vibrations of the atoms that the zero-point terms cover, with those under 50 cm⁻¹ raised to that. The spread is that of the methods with dispersion. It isn't the whole error, since tunnelling, other paths, anharmonic motion and the other atoms' entropy are left out. None is given where a barrier is too low for the theory, or from a molecule that the method binds by under 3kT. They haven't been checked against measurements, and aren't rates of growth or etching.", "tables": [{"of": "From the surface before the step over the saddle. The products lie above this saddle, so the whole step can be far slower.", "rates": [{"celsius": 25, "log10_per_second": {"r²SCAN+rVV10": -0.1, "rev-vdW-DF2": 0.1, "RPBE": -2.8}, "spread_in_decades": 0.2}, {"celsius": 250, "log10_per_second": {"r²SCAN+rVV10": 5.4, "rev-vdW-DF2": 5.5, "RPBE": 3.9}, "spread_in_decades": 0.1}, {"celsius": 600, "log10_per_second": {"r²SCAN+rVV10": 8.4, "rev-vdW-DF2": 8.4, "RPBE": 7.5}, "spread_in_decades": 0.0}]}, {"of": "Backwards from the path's end over the saddle.", "rates": [{"celsius": 25, "log10_per_second": {"r²SCAN+rVV10": 10.5, "rev-vdW-DF2": 11.5, "RPBE": null}, "spread_in_decades": 1.0}, {"celsius": 250, "log10_per_second": {"r²SCAN+rVV10": 11.6, "rev-vdW-DF2": 12.1, "RPBE": null}, "spread_in_decades": 0.5}, {"celsius": 600, "log10_per_second": {"r²SCAN+rVV10": 12.1, "rev-vdW-DF2": null, "RPBE": null}}]}]}, "notes": ["In the surface after the step the other adsorbed F atoms are in the lowest arrangement that was relaxed for this record, so the energies to the gas include their rearranging."], "states": {"about": "All of these are r²SCAN+rVV10's, unless a key names another method. An atom's number is its place in the cell, and a bonded neighbour is any atom within about 1.3 times the sum of the covalent radii, which at a saddle can be a mere contact. Energies count from the surface before the step, with any arriving gas far away. An imaginary wavenumber is from DFT's curvature along a direction that the optimiser's model gave, so its size is a lower limit. Where a molecule has no bound empty level, its LUMO is a state of its box. A d band's centre is taken from 10 eV below the Fermi level to 5 eV above. The dipole is the whole cell's, and is positive where its positive end is on top.", "in_order": [{"state": "the surface before the step", "is": "a minimum", "energy_eV": 0.0, "lengths_Å": {"Nb65–F70": 4.04, "Nb61–F70": 2.29, "Nb60–F70": 2.21, "Nb57–F70": 2.18}, "bonded_neighbours_Å": {"Nb57": "F70 2.18, F72 2.24, F74 2.27, 10 Nb at 2.82 to 3.33", "Nb60": "F70 2.21, F78 2.24, 10 Nb at 2.74 to 3.36", "Nb61": "F67 2.20, F70 2.29, 11 Nb at 2.77 to 3.43", "Nb65": "F66 1.88, F67 2.01, F68 2.03, F69 2.07, Nb49 2.61, Nb52 3.13, Nb61 3.18, Nb64 3.24", "F70": "Nb57 2.18, Nb60 2.21, Nb61 2.29"}, "bader_charges_e": {"Nb57": 0.68, "Nb60": 0.43, "Nb61": 0.53, "Nb65": 1.71, "F70": -0.76}, "work_function_eV": 4.85, "d_band_centres_from_the_fermi_level_eV": {"Nb57": 0.64, "Nb60": 0.63, "Nb61": 0.63, "Nb65": 0.49}, "dipole_e_Å": -0.08}, {"state": "the path's start", "is": "a minimum", "energy_eV": 0.06, "lengths_Å": {"Nb65–F70": 3.69, "Nb61–F70": 2.33, "Nb60–F70": 2.18, "Nb57–F70": 2.17}, "other_bonds_since_the_reactants": "Nb49–F66 formed"}, {"state": "the saddle", "is": "a saddle", "energy_eV": 0.77, "lengths_Å": {"Nb65–F70": 2.81, "Nb61–F70": 2.72, "Nb60–F70": 2.07, "Nb57–F70": 3.38}, "angles_deg": {"Nb61–F70–Nb65": 67, "Nb60–F70–Nb65": 142, "Nb57–F70–Nb65": 121}, "imaginary_wavenumber_per_cm": 75, "bonded_neighbours_Å": {"Nb57": "F72 2.24, F74 2.26, 10 Nb at 2.79 to 3.34", "Nb60": "F70 2.07, F78 2.24, 10 Nb at 2.76 to 3.49", "Nb61": "F67 2.20, 11 Nb at 2.74 to 3.49", "Nb65": "F66 2.03, F67 2.03, F68 2.03, F69 2.12, Nb64 2.63, Nb49 2.77, Nb52 3.01, Nb61 3.07", "F70": "Nb60 2.07, Nb64 2.31"}, "bader_charges_e": {"Nb57": 0.46, "Nb60": 0.48, "Nb61": 0.39, "Nb65": 1.47, "F70": -0.77}, "work_function_eV": 4.4, "dipole_e_Å": 0.22, "other_bonds_since_the_reactants": "Nb49–F66, Nb63–F69 and Nb64–F70 formed"}, {"state": "the path's end", "is": "a minimum", "energy_eV": 0.63, "lengths_Å": {"Nb65–F70": 2.28, "Nb61–F70": 3.22, "Nb60–F70": 2.23, "Nb57–F70": 3.91}, "bonded_neighbours_Å": {"Nb57": "F72 2.22, F74 2.27, 10 Nb at 2.80 to 3.35", "Nb60": "F78 2.22, F70 2.23, 10 Nb at 2.80 to 3.38", "Nb61": "F67 2.16, 11 Nb at 2.74 to 3.38", "Nb65": "F66 2.04, F67 2.05, F68 2.06, F69 2.23, F70 2.28, Nb64 2.50, Nb49 2.94, Nb61 3.04, Nb52 3.08", "F70": "Nb60 2.23, Nb65 2.28, Nb64 2.31"}, "bader_charges_e": {"Nb57": 0.43, "Nb60": 0.43, "Nb61": 0.35, "Nb65": 1.49, "F70": -0.77}, "work_function_eV": 4.43, "dipole_e_Å": 0.2, "other_bonds_since_the_reactants": "Nb49–F66, Nb63–F69 and Nb64–F70 formed"}, {"state": "the surface after the step", "is": "a minimum", "bonded_neighbours_Å": {"Nb57": "F75 2.20, F72 2.21, 10 Nb at 2.73 to 3.35", "Nb60": "F75 2.25, F78 2.27, 10 Nb at 2.73 to 3.35", "Nb61": "F74 2.25, F75 2.25, 10 Nb at 2.81 to 3.32"}, "bader_charges_e": {"Nb57": 0.44, "Nb60": 0.44, "Nb61": 0.36}, "work_function_eV": 4.52, "dipole_e_Å": 0.13}, {"state": "the leaving gas", "is": "a molecule of NbF₅", "lengths_Å": {"Nb65–F70": 1.84}, "bonded_neighbours_Å": {"Nb65": "F66 1.84, F68 1.84, F70 1.84, F69 1.87, F67 1.87", "F70": "Nb65 1.84"}, "bader_charges_e": {"Nb65": 3.08, "F70": -0.6}, "homo_lumo_gap_eV": {"r²SCAN+rVV10": 6.54}}]}, "structures": {"about": "Positions in Å of the reacting groups and the atoms that hold them, with the vacuum along +z. The minima and saddles are r²SCAN+rVV10's. The slab is periodic in its plane, so two bonded atoms may be printed a cell apart.", "the path's start": "Nb49 3.92 5.42 12.92; Nb52 4.80 2.64 13.06; Nb57 -1.85 5.37 13.00; Nb60 -0.91 2.62 12.96; Nb61 1.09 5.30 13.13; Nb63 2.84 -0.04 12.92; Nb64 1.96 2.63 12.97; Nb65 3.03 4.06 15.05; F66 4.39 5.58 15.08; F67 1.51 5.33 15.32; F68 4.65 2.84 15.19; F69 1.83 2.45 15.18; F70 -0.59 4.26 14.37", "the saddle": "Nb49 3.87 5.38 12.97; Nb52 4.85 2.66 12.99; Nb57 -1.79 5.37 12.98; Nb60 -0.97 2.56 12.93; Nb61 1.13 5.34 13.13; Nb63 2.81 -0.01 13.02; Nb64 1.91 2.63 12.91; Nb65 2.96 3.78 15.04; F66 4.19 5.38 15.14; F67 1.48 5.15 15.29; F68 4.74 2.80 15.13; F69 2.41 1.73 14.89; F70 0.28 3.14 14.48", "the path's end": "Nb49 3.83 5.37 13.05; Nb52 4.79 2.70 13.07; Nb57 -1.79 5.31 12.97; Nb60 -0.95 2.65 13.00; Nb61 1.09 5.33 13.00; Nb63 2.80 -0.11 13.00; Nb64 1.87 2.56 12.83; Nb65 2.56 3.58 15.00; F66 3.72 5.24 15.19; F67 1.15 5.06 15.14; F68 4.47 2.83 15.18; F69 2.56 1.37 14.66; F70 0.50 2.66 14.69"}, "run_times": ["search for an adatom's site with the learned potential PET-MAD and D3(BJ), 2 runs (78 atoms): 694 to 695 s each on 16 vCPUs (AMD EPYC).", "r²SCAN+rVV10 relaxation, with the learned potential PET-MAD choosing the steps, 10 runs (72 to 78 atoms): 172 to 714 s each on 16 vCPUs (AMD EPYC, Intel Xeon).", "r²SCAN+rVV10 single point, with a search for lower electronic states, 13 runs (72 to 78 atoms): 831 to 2,058 s each on 16 vCPUs (AMD EPYC, Intel Xeon).", "r²SCAN+rVV10 relaxations of a molecule in the DFT code, from several shapes and spins (6 atoms): 124 s on 8 vCPUs (AMD EPYC).", "starts for a second search with the learned potential PET-MAD and D3(BJ), 2 runs (78 atoms): 222 to 372 s each on 8 vCPUs (AMD EPYC, Intel Xeon).", "searches for saddles and their ends with a learned potential, and not DFT, 7 runs (78 atoms): 25 to 159 s each on one shared H100.", "single points on a second search's paths with the learned potential PET-MAD and D3(BJ), 2 runs (78 atoms): 65 to 83 s each on 4 vCPUs (AMD EPYC, Intel Xeon).", "search for the step's paths with the learned potential PET-MAD and D3(BJ), 2 runs (78 atoms): 1,153 to 1,836 s each on 16 vCPUs (AMD EPYC, Intel Xeon).", "r²SCAN+rVV10 search for saddles and their ends in the DFT code, with the learned potential PET-MAD choosing the steps, 2 runs (78 atoms): 3,960 to 9,816 s each on 16 vCPUs (AMD EPYC, Intel Xeon).", "relaxations with the learned potential PET-MAD and D3(BJ) (72 atoms): 464 s on 8 vCPUs (AMD EPYC).", "r²SCAN+rVV10 relaxation of a molecule in the DFT code, with the learned potential PET-MAD choosing the steps, 2 runs (6 atoms): 39 to 71 s each on 8 vCPUs (AMD EPYC, Intel Xeon).", "r²SCAN+rVV10 single point of a molecule in the DFT code, with a search for lower electronic states, 2 runs (6 atoms): 40 to 45 s each on 8 vCPUs (AMD EPYC).", "rev-vdW-DF2 single point of a molecule in the DFT code, with a search for lower electronic states (6 atoms): 26 s on 8 vCPUs (AMD EPYC).", "RPBE single point of a molecule in the DFT code, with a search for lower electronic states (6 atoms): 14 s on 8 vCPUs (AMD EPYC).", "rev-vdW-DF2 single point, with a search for lower electronic states, 2 runs (78 atoms): 386 to 436 s each on 16 vCPUs (AMD EPYC).", "RPBE single point, with a search for lower electronic states, 2 runs (78 atoms): 285 to 612 s each on 16 vCPUs (AMD EPYC).", "rev-vdW-DF2 single points on 3 structures in the DFT code, with a search for lower electronic states (78 atoms): 1,002 s on 16 vCPUs (AMD EPYC).", "RPBE single points on 3 structures in the DFT code, with a search for lower electronic states (78 atoms): 1,402 s on 16 vCPUs (AMD EPYC).", "r²SCAN+rVV10 force constants by finite differences in the DFT code, 4 runs (72 to 78 atoms): 1,035 to 3,123 s each on 16 vCPUs (AMD EPYC, Intel Xeon).", "r²SCAN+rVV10 force constants by finite differences in the DFT code (6 atoms): 235 s on 8 vCPUs (AMD EPYC).", "search for paths from an adatom's other sides with the learned potential PET-MAD and D3(BJ) (78 atoms): 1,102 s on 16 vCPUs (AMD EPYC).", "relaxations with a learned potential, and not DFT (78 atoms): 1 s on one shared H100.", "r²SCAN+rVV10 rough relaxation of a proposed saddle across its mode in the DFT code, with the learned potential PET-MAD choosing the steps (78 atoms): 99 s on 16 vCPUs (AMD EPYC)."]}